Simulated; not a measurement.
{"formula": "CaNiAs2O7", "space_group": "P2_1/c", "property": "orbital make-up of the electronic states", "method": {"name": "r²SCAN+U (U = 2.4 eV on Ni), with Löwdin's projections of the states", "program": "our DFT code", "known_error": "In our tests on eleven compounds of Cr to Ni, VASP's U, which acts on other orbitals than our DFT code's, gave the d states 1 to 9 points more of the valence edge, in one made the lowest empty state another band's, and moved the d states' centre up by up to 0.4 eV and the anion's p down by up to 0.6 in the five where those were compared, while another choice of orbitals often changes a share by 10 to 60% of itself."}, "notes": ["Our DFT code projects the states on free atoms' orbitals, made orthogonal by Löwdin's method, and our own script averages over energy, so counts and shares are approximate.", "A shell's centre is the mean energy of the middle 80% of its filled states, over all its element's atoms, and its marks are the means around their 10% and 90% points. Its count includes its share of the bonds, so a formally empty shell has one too.", "What a shell has below the lowest energy that is counted, as in the 2s bands of N, O and F, is left out, so its count can be short.", "Energies are from the valence-band top, and states are counted down to −12 eV, or −17 for As 4s. A shell may have gaps between its marks, so its centre is a mean and needn't be a level. Weight in a distant band can pull a mark far out, and the centre too.", "The U lowers the filled states of the shell that it acts on and raises the empty ones, so these figures depend on its size.", "The shares of the highest filled and the lowest empty state are means over any states that are degenerate with them. Those within 0.3 eV can differ, since a flatter band nearby can outweigh that state.", "The rest of the states lies in shells that aren't named, such as most elements' outer s, or in no orbital, as between the atoms. At the lowest empty state it is so large that the named shells are a poor description. Most metals' empty p shells aren't projected on, so their neighbours' counts and shares take in part of that weight.", "The empty d shell of Ca is projected on for the shares, and not for the counts.", "The d shell of Ca is wide enough to take in part of the neighbours' states, so its weight in the filled states can be too high.", "The remaining notes are on the crystal's structure and ground state.", "In our tests on oxides of divalent Mn or Ni, the gap in r²SCAN with a U was mostly too narrow, by up to 1.8 eV.", "r²SCAN+U can choose the wrong magnetic order, or give one to a crystal that really has none."], "values": {"filled_shells": {"Ni 3d": {"electrons_per_atom": 8.2, "centre_eV": -2.24, "lower_mark_eV": -4.8, "upper_mark_eV": -0.4}, "As 4s": {"electrons_per_atom": 0.5, "centre_eV": -8.82, "lower_mark_eV": -9.8, "upper_mark_eV": -6.2}, "As 4p": {"electrons_per_atom": 1.2, "centre_eV": -4.92, "lower_mark_eV": -7.0, "upper_mark_eV": -2.4}, "O 2p": {"electrons_per_atom": 5.1, "centre_eV": -2.63, "lower_mark_eV": -6.2, "upper_mark_eV": -0.7}}, "shares_within_0.3_eV_of_the_valence_band_top_percent": {"O 2p": 67, "Ni 3d": 29, "As 4p": 1, "Ca 3d": 1, "the rest": 3}, "shares_within_0.3_eV_of_the_conduction_band_bottom_percent": {"Ni 3d": 58, "O 2p": 10, "As 4s": 6, "As 4p": 2, "the rest": 23}, "shares_of_the_highest_filled_state_percent": {"O 2p": 71, "Ni 3d": 24, "As 4p": 1, "Ca 3d": 1, "the rest": 3}, "shares_of_the_lowest_empty_state_percent": {"As 4s": 17, "O 2p": 15, "Ni 3d": 12, "As 4p": 1, "the rest": 55}}, "structure": {"cell": {"a": 7.338, "b": 8.93, "c": 9.3, "beta": 110.66}, "sites": [["Ca", "4e", 0.2438, 0.0636, 0.055], ["Ni", "4e", 0.3033, 0.0575, 0.6942], ["As", "4e", 0.0849, 0.7383, 0.7732], ["As", "4e", 0.4858, 0.6995, 0.0508], ["O", "4e", 0.0767, 0.6393, 0.6189], ["O", "4e", 0.1265, 0.2331, 0.6965], ["O", "4e", 0.1673, 0.5852, 0.2911], ["O", "4e", 0.2517, 0.6434, 0.9338], ["O", "4e", 0.3565, 0.1882, 0.5414], ["O", "4e", 0.4818, 0.083, 0.3028], ["O", "4e", 0.4965, 0.6191, 0.6003]], "relaxed_in": "r²SCAN+U (U = 2.4 eV on Ni)", "starting_structure": "a calculated one from the Materials Project"}, "ground_state": {"method": "r²SCAN+U", "program": "our DFT code", "energy_above_hull_meV_per_atom": 19, "magnetic_order": "antiferromagnetic"}, "run_times": {"this_property": ["Our DFT code, r²SCAN+U single point with density of states, 2 runs (44 atoms, 36 k-points, 392-point k-mesh for the density of states, spin-polarised): 10 to 11 min each on 16 vCPUs (AMD EPYC).", "Of these, the runs added for the analysis of the shells (methods run: r²SCAN+U) used 2.8 vCPU-hours.", "Of these, the runs added for the analysis of the band edges (methods run: r²SCAN+U) used 2.9 vCPU-hours.", "A calculation may also rest on runs that weren't added for it."]}}